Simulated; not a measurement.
{"formula": "VNi5Al4", "space_group": "P4/mmm", "property": "relaxed structure and formation energy", "method": {"name": "r²SCAN", "program": "dft", "known_error": "On magnetic metals in our tests, it missed measured formation enthalpies by 0.08 eV per atom and volumes by 2% on average. Its competing phases and elements may have used any of our builds. Put on one zero, their energies agreed within 0.13 meV per atom in nine of ten, but about one magnetic run in fifty ended in another state."}, "notes": ["A learned potential took the relaxation's first steps, and DFT finished it. No distortion of lower symmetry was looked for, except any that an order of spins or orbitals brings, so the crystal may be unstable against one.", "The hull is built from a list of measured and predicted phases of these elements, in the same method. Most of those were relaxed by a learned potential and then loosely by DFT, which in a few left the potential's cell as it was.", "In our tests the cohesive energies of 22 transition metals missed by 0.4 eV per atom on average, and a compound carries its elements' errors in proportion.", "The states at the Fermi level are averaged over about 0.1 eV.", "A label such as Ni1 counts that element's sites, in the structure's order.", "The formation energy is relative to bcc V, ferromagnetic fcc Ni and fcc Al.", "Our list of phases has no other structure of this formula, so none was compared.", "r²SCAN can give a metal moments that are too large, or that the real one lacks, and can choose the wrong order."], "caution": "Some of these results are doubtful; see the notes after them.", "structure": {"cell": {"a": 2.833, "c": 14.754}, "sites": [["V", "1a", 0, 0, 0], ["Ni", "1d", 0.5, 0.5, 0.5], ["Ni", "2h", 0.5, 0.5, 0.106], ["Ni", "2h", 0.5, 0.5, 0.3043], ["Al", "2g", 0, 0, 0.2044], ["Al", "2g", 0, 0, 0.4019]], "relaxed_in": "r²SCAN", "before_relaxation": {"source": "a calculated one from the Alexandria database", "space_group": "P4/mmm", "cell": {"a": 2.868, "c": 14.785}, "sites": [["V", "1a", 0, 0, 0], ["Ni", "1d", 0.5, 0.5, 0.5], ["Ni", "2h", 0.5, 0.5, 0.105], ["Ni", "2h", 0.5, 0.5, 0.304], ["Al", "2g", 0, 0, 0.2039], ["Al", "2g", 0, 0, 0.4017]]}}, "values": {"formation_energy_eV_per_atom": -0.559, "energy_above_hull_meV_per_atom": 22, "cohesive_energy_eV_per_atom": 4.79, "band_gap_eV": 0.0, "states_at_fermi_level_per_eV_per_atom": 0.53, "unenhanced_sommerfeld_coefficient_mJ_per_K2_per_mol_of_atoms": 1.24, "density_g_per_cm3": 6.34, "volume_Å3_per_atom": 11.84, "magnetic_order": "antiferromagnetic", "kind_of_order_is_decided_in_this_method": false, "net_moment_μB_per_formula_unit": 0.0, "dimensions_of_bonding": 3, "is_polar": false, "nearest_neighbours_Å": {"Ni–Al": 2.47, "V–Ni": 2.54}, "neighbours": {"V": "8 Ni at 2.54 Å, 4 V at 2.83 Å and 2 Al at 3.02 Å", "Ni1": "8 Al at 2.47 Å and 6 Ni (4 at 2.83 and 2 at 2.89 Å)", "Ni2": "4 Al at 2.47 Å, 4 V at 2.54 Å and 4 Ni at 2.83 Å", "Ni3": "8 Al (4 at 2.47 and 4 at 2.49 Å) and 6 Ni (4 at 2.83, 1 at 2.89 and 1 at 2.92 Å)", "Al1": "8 Ni (4 at 2.47 and 4 at 2.49 Å), 5 Al (4 at 2.83 and 1 at 2.91 Å) and 1 V at 3.02 Å", "Al2": "8 Ni at 2.47 Å and 6 Al (4 at 2.83, 1 at 2.89 and 1 at 2.91 Å)"}, "lowest_mixture_of_other_formulas": [{"formula": "NiAl", "space_group": "Pm-3m", "share_of_atoms": 0.8, "formation_energy_eV_per_atom": -0.676, "structure_is_from": "the Materials Project"}, {"formula": "V3Ni2", "space_group": "P2/m", "share_of_atoms": 0.125, "formation_energy_eV_per_atom": -0.192, "structure_is_from": "the Materials Project"}, {"formula": "VNi2", "space_group": "Immm", "share_of_atoms": 0.075, "formation_energy_eV_per_atom": -0.226, "structure_is_from": "the Materials Project"}], "energy_above_that_mixture_meV_per_atom": 22}, "notes_on_the_results": {"notes": ["The magnetic order is undecided, since the lowest states are too close to rank with confidence."]}, "run_times": {"relaxation_and_ground_state": ["The learned potential PET-OMat, first guess at the structure, which DFT may not use (10 atoms): 9 s on 4 vCPUs (AMD EPYC).", "r²SCAN single point, 6 runs (10 atoms): from 9 s (392 k-points, light settings) to 21 s (392 k-points, spin-polarised, light settings) on 4 vCPUs (AMD EPYC), summing to 95 s.", "r²SCAN single point, 12 runs (spin-polarised): from 8 s (10 atoms, 784 k-points, light settings) to 50 s (40 atoms, 128 k-points, light settings) on 16 vCPUs (AMD EPYC), summing to 4.7 min.", "r²SCAN relaxation, 2 runs (spin-polarised, 4 steps): 12 s (10 atoms, 507 k-points) and 29 s (20 atoms, 392 k-points) on 16 vCPUs (AMD EPYC).", "r²SCAN single point with band energies (20 atoms, 392 k-points, bands at 126 k-points, spin-polarised): 45 s on 16 vCPUs (AMD EPYC).", "Together these used 1.7 vCPU-hours."]}}